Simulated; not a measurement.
{"formula": "TaCuAl", "space_group": "Amm2", "property": "optical response and colour of a metal", "method": {"name": "r²SCAN", "program": "dft", "known_error": "In our tests on 21 metals, its reflectance near 633 nm missed the measured one by 4 percentage points in the median, but by 19 to 28 in copper, TiN and AuAl₂, and in an earlier test by 38 in VN."}, "notes": ["The spectrum is that of independent particles, without local fields or spin–orbit coupling. The free electrons' damping isn't calculated, but taken as 0.1 eV. The transitions between bands are smeared by 0.1 eV, and their lifetimes, which would smooth peaks and dips, are left out.", "A reflectance is a flat surface's at normal incidence, and the colour is that of its mirror reflection in daylight. They and ε are means over polarisations. The film is free-standing and has that mean ε, and the sunlight is AM1.5G. The sphere is far smaller than the wavelength, and a value for a range is a mean over photon energy.", "r²SCAN puts the filled d bands of Cu too high, so any transitions from them begin too low, in a true metal by some tenths of an eV.", "The lowest plasmon is taken as the first energy at which ε₁ rises through zero with an ε₂ under 2, or under 5 if that zero is sharp. The strongest peak of energy loss can lie far higher. Over 8 eV ε₁ often grazes zero, so the plasmon can be many eV wide, and another zero could have counted. Its energy hasn't been tested against measurement."], "structure": {"cell": {"a": 8.024, "b": 5.034, "c": 8.527}, "sites": [["Ta", "4c", 0.1828, 0, 0], ["Ta", "4c", 0.3114, 0, 0.3272], ["Cu", "2a", 0, 0, 0.4923], ["Cu", "2b", 0.5, 0, 0.8244], ["Cu", "4d", 0, 0.2394, 0.2521], ["Al", "4c", 0.2371, 0, 0.668], ["Al", "4e", 0.5, 0.2419, 0.0695]], "relaxed_in": "r²SCAN", "starting_structure": "a calculated one from the Materials Project"}, "values": {"unscreened_plasma_energy_of_free_electrons_eV": 2.49, "least_unscreened_plasma_energy_over_polarisations_eV": 2.03, "polarisation_of_plasmon_and_onset": "along a", "lowest_plasmon_eV": 18.62, "interband_onset_eV": null, "reflectance_percent": {"450 nm": 49, "550 nm": 54, "633 nm": 58, "650 nm": 59}, "permittivity_at_633_nm": {"ε1": -3.4, "ε2": 21}, "interband_ε2": {"0.5 eV": 69, "0.75 eV": 51, "1 eV": 49, "1.25 eV": 45, "1.5 eV": 31, "2 eV": 20, "3 eV": 12, "5 eV": 9.7}, "plasmonic_quality_−ε1/ε2_at_633_nm": 0.16, "colour_CIELAB": {"L*": 79, "a*": 0, "b*": 5, "C*": 5}, "sunlight_absorbed_by_an_opaque_piece_percent": 41, "daylight_through_a_10_nm_film_percent": 24, "width_of_hyperbolic_range_eV": 0.0, "absorption_of_a_small_sphere_in_water_um2_per_um3": {"400 to 700 nm": 16, "700 to 1350 nm": 4.1}, "mean_interband_ε2_from_800_to_2500_nm": 48}, "ground_state": {"method": "r²SCAN", "program": "dft", "energy_above_hull_meV_per_atom": 36, "magnetic_order": "none"}, "notes_on_the_results": {"notes": ["The free electrons' plasma energy is 2.49 eV (3.2 along a, 2.1 along b and 2.0 along c). The plasmon is given for light polarised along a, where the crystal conducts best. That polarisation's ε₁ first rises through zero at 3.14 eV, but with an ε₂ of 10 that is too damped to count as a plasmon. The lowest zero that is sharp, or has little loss, is the plasmon at 18.62 eV.", "For light polarised along a, the ε₂ of the transitions between bands is already over 1 at 0.3 eV, the lowest energy that is looked at, so no onset is given. A clear window, in which it stays under 1 just above the plasmon, is looked for only where the plasmon lies under 5 eV.", "At 633 nm, depending on the polarisation, it reflects 60% along a, 56% along b and 57% along c, a contrast of 5 points by the unrounded values.", "The absorption of a small sphere of it in water has no strong, clear peak between 0.5 and 5 eV, but rises to 47 μm² per μm³ by 5 eV. The sphere's plasmon needs ε₁ near −3.5 and a small ε₂.", "From 5.61 eV to 6.99 eV, ε₁ is negative for one polarisation and positive for another, and that is the widest of several such stretches. But to count as hyperbolic it has to be larger in size than ε₂ in both, and no such range is 0.05 eV wide. Within that stretch it comes nearest at 6.70 eV, where ε is 1.4 + 9.1i along a, −0.47 + 8.9i along b and −1.4 + 9.3i along c.", "The remaining notes are on the crystal's structure and ground state.", "The crystal lies 36 meV per atom above another structure of this formula, one from our own calculations in space group Cmcm."]}, "run_times": {"this_property": ["r²SCAN single point with independent-particle optics (12 atoms, 360 k-points, 180-point k-mesh for the optics, 146 bands, k·p interpolation between the k-points): 2.2 min on 4 vCPUs (AMD EPYC)."]}}